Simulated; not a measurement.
{"formula": "InGaAlSb3", "space_group": "Imm2", "property": "point defect", "of": {"defect": "Al vacancy"}, "method": {"name": "HSE06 supercell at one k-point, with the atoms held where r²SCAN+rVV10 left them after a search in PBEsol, and corrected for its size, with a higher spin's energy counted from its closed shell's by a second code", "program": "VASP 6.6.1, with our DFT code for the band gap and the permittivities, our DFT code for the step to the valence-band top, our DFT code for the energy of a higher spin against its closed shell, and pydefect 0.10.1 for the correction", "known_error": "This sort of defect wasn't checked systematically, but donors' levels deeper than 0.1 eV were 0.3 eV from measured ones on average, and anion vacancies' 0.5 eV. Any check of this hybrid's levels against measurement, here or in the notes, used r²SCAN's step from the supercell's highest filled level to the valence-band top. None was repeated with the hybrid's own step, which is used here. That step is calculated in our DFT code, and is taken to be the same in VASP. None of those checks against measurement had a state whose energy was counted from its closed shell's by a second code, as one is here."}, "notes": ["Charges from +1 to −3 were calculated, in a supercell of 54 atoms whose images lie 13.3 Å apart. There, at one mean-value k-point, away from Γ, VASP relaxed 28 defect structures with PBEsol, and then, with r²SCAN+rVV10, the best at each charge that the defect held. A relaxation stops, often at its first step in the second functional, once it is predicted to gain under 4 meV more in the first or 8 meV in the second, and that gain is counted. One that runs out of steps may have up to 50 meV left. The size correction (after Kumagai and Oba) uses a static permittivity of 14.6 to 14.9 by axis.", "The remaining notes are on the crystal's structure and ground state.", "Without spin–orbit coupling, a narrow gap in r²SCAN+rVV10 of a compound of Sb, Te, Hg or Tl can be too wide as well as too narrow.", "With spin–orbit coupling a gap in r²SCAN+rVV10 is usually too narrow, so it needn't be nearer the real one than the gap without."], "caution": "Some of these results are doubtful; see the notes after them.", "structure": {"cell": {"a": 4.417, "b": 4.424, "c": 18.834}, "sites": [["In", "2a", 0, 0, 0], ["Ga", "2a", 0, 0, 0.3305], ["Al", "2a", 0, 0, 0.6705], ["Sb", "2b", 0, 0.5, 0.2509], ["Sb", "2b", 0, 0.5, 0.5911], ["Sb", "2b", 0, 0.5, 0.9095]], "relaxed_in": "r²SCAN+rVV10", "starting_structure": "a calculated one from the Materials Project"}, "values": {"host_band_gap_eV": 0.95, "stable_charges": [1, -2, -3], "transition_levels": [{"charges": "+1/-2", "above_valence_band_eV": 0.43, "below_conduction_band_eV": 0.51}, {"charges": "-2/-3", "above_valence_band_eV": 0.7, "below_conduction_band_eV": 0.24}]}, "ground_state": {"method": "r²SCAN+rVV10", "program": "our DFT code", "energy_above_hull_meV_per_atom": 13, "magnetic_order": "none"}, "notes_on_the_results": {"notes": ["VASP then ran HSE06 on five of the defect's structures and on the perfect cell, with the atoms held. Those are the states that were stable in r²SCAN or might become so, and the hybrid hasn't tested any other charge. The valence-band top is the perfect cell's highest level, moved by HSE06's own step from its k-point to the true top, and the gap of 0.9 eV is HSE06's by our DFT code. These values leave out spin–orbit coupling, which narrows the ground state's gap by 0.20 eV. The step from the perfect cell's highest filled level to the valence-band top is 0.22 eV, by two HSE06 runs in our DFT code on r²SCAN+rVV10's structures: the perfect supercell at its one k-point, and the crystal's own cell on a k-mesh. Having only one k-point shifts that level, usually downwards through the exact exchange, and counting the step from it cancels that error.", "A hybrid can put a charge's structures and spins in another order than r²SCAN+rVV10 does, and tends to favour bonds between anions. So any other one that r²SCAN+rVV10 had relaxed was to be repeated too, if by r²SCAN+rVV10's differences of energy it would come within 0.2 eV of being stable in HSE06, or within 0.8 eV where it has more such bonds than r²SCAN+rVV10's choice. None came so near.", "As the Fermi level rises through the gap, the defect's charge goes from +1 to −2, then −3. (+1/−2) lies 0.43 eV above the valence-band top and 0.51 eV below the conduction-band bottom. It takes more than one electron at once (negative U), and there the charge 0 lies 0.20 eV higher and −1 lies 0.17 eV higher. (−2/−3) lies 0.70 eV above the valence-band top and 0.24 eV below the conduction-band bottom.", "Counting from the valence-band top, the study from r²SCAN+rVV10's energies, in the same gap, has (+1/−2) at 0.36 eV; (−2/−3) at 0.57 eV. Not all of that study's levels are settled.", "At a charge of −3, its 4 nearest Sb (at first 2.67 Å away) move by 0.2 to 0.5 Å inwards. At a charge of −2, with one unpaired electron and 51% of the atoms' spin on two Sb, its 4 nearest Sb (at first 2.67 Å away) move by 0.1 to 0.5 Å inwards. At a charge of +1, one Sb atom nearby moves 2.3 Å, into the empty site, and then has 3 Sb at 2.89 Å.", "Where a closed shell's last filled and first empty orbitals lay close in energy and were at least partly localised, our DFT code relaxed it in r²SCAN+rVV10 both without spin and as a triplet. For the charge of −1, where they lay 0.35 eV apart, the triplet lies 0.19 eV higher than the closed shell. Our DFT code then ran HSE06 on both spins, each held at its own structure in r²SCAN+rVV10. The higher spin's energy is VASP's for the closed shell plus our DFT code's difference, and its atoms' spins are our DFT code's, by Hirshfeld's partition. In HSE06 the triplet at −1 is 0.10 eV higher than the closed shell, but the triplet is kept, since the other's wide orbital gains too much by exchange with itself in so small a cell. That is too near for HSE06 to settle the spin. No state with opposed spins and no net moment was sought.", "At a charge of −2 a carrier has a wide orbital, which in so small a cell gains up to 0.08 eV too much by exchange with itself, so it may be bound that much less.", "At a charge of −1 or above, the vacancy's holes can bond the anions around it in many ways. So further starting structures brought those anions together, or moved one towards the empty site. The most promising new structures, if any, were also relaxed in r²SCAN+rVV10, and count where it finds them clearly lower. A still lower one isn't ruled out. That near the conduction-band bottom, and at so high a charge, (−2/−3) may not lie in the gap at all, given the error of the correction for the cell's size.", "At a charge of +1 it has in effect become Sb on Al's site beside a vacancy of Sb. No barrier to that change was calculated, so a plain vacancy may persist, with other levels. Only the nearest neighbours are listed, so longer bonds may be left out."]}, "run_times": {"this_property": ["Our DFT code, r²SCAN single point, 2 runs (6 atoms): 11 s (48 k-points) and 31 s (200 k-points) on 4 vCPUs (AMD EPYC).", "Our DFT code, r²SCAN single point with band energies, 2 runs (6 atoms, 147 k-points): 13 s (bands at 4 k-points) and 29 s (bands at 110 k-points) on 4 vCPUs (AMD EPYC).", "Our DFT code, HSE06 single point with band energies (6 atoms, 72 k-points, bands at 2 k-points): 49 s on 16 vCPUs (AMD EPYC).", "Our DFT code, r²SCAN single point with band energies (6 atoms, 147 k-points, bands at 4 k-points): 10 s on 4 vCPUs (AMD EPYC).", "Our DFT code, r²SCAN DFPT Γ-point phonons, permittivity and Born charges with their ground state (6 atoms, 200 k-points, further k-points of its own for the field's response): 73 s on 16 vCPUs (AMD EPYC).", "pydefect, finite-size charge corrections, 36 runs: 2 to 3 s each on 4 vCPUs, summing to 79 s.", "Our DFT code, r²SCAN+rVV10 relaxation of a supercell's atoms, to compare its spins, 2 runs (53 atoms, 1 k-point, 3 steps): 75 s and 2.6 min (spin-polarised) on 4 vCPUs (Intel Xeon).", "Our DFT code, HSE06 single point of a supercell, to compare its spins, 2 runs (53 atoms, 1 k-point): 76 s and 2.7 min (spin-polarised) on 4 vCPUs (Intel Xeon).", "Our DFT code, HSE06 single point of the perfect supercell for the step to the valence-band top (54 atoms, 1 k-point): 10 s on 16 vCPUs (Intel Xeon).", "Our DFT code, HSE06 single point with band edges for the step to the valence-band top (6 atoms, 108 k-points): 8 s on 16 vCPUs (Intel Xeon).", "Its runs, timed or not, include those on the perfect crystal, and the semilocal search for the defect's structures."]}}